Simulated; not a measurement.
{"formula": "NiGa2S4", "space_group": "P-3m1", "property": "surface energy and band edges", "of": {"face": "(0 0 0 1)", "termination": "S, with Ga at 1.03 Å beneath it as cut"}, "method": {"name": "r²SCAN+rVV10 on a slab, with HSE06 for the band edges that are marked so", "program": "dft", "known_error": "Magnets with a gap are untested, and on ten faces of other crystals ionisation energies were on average 0.8 eV too low in r²SCAN and 0.4 eV off in HSE06, and up to 1.7 and 1.1 too low."}, "notes": ["The slab was started in the crystal's magnetic order, and no other was tried at the face.", "Layers, chains or molecules can stay where the learned potential left them, with forces under the limit, so the outer atoms' moves are unsure.", "The moments are sizes, for each element's outermost atoms, however deep those lie. Each is within a sphere whose radius is about 0.4 of its atom's shortest bond, so a change in that bond at the face changes the value by that alone.", "The cut breaks no bond between nearest neighbours.", "The slab's atoms weren't shaken in DFT, so any distortion that orders the orbitals at the face may have been missed. In our tests with a U on six faces whose ions have a choice of orbitals, shaking lowered two surface energies, by 12 and 23%.", "The slab is bare and stoichiometric. A learned potential (PET-OMat) chose its cut and starting positions, from which r²SCAN+rVV10 relaxed it, with its middle held. A reconstruction may have been missed.", "The remaining notes are on the crystal's structure and ground state.", "Without a U, the gap in r²SCAN+rVV10 of a compound with moments on an open d shell can be several times too narrow.", "r²SCAN+rVV10 can choose the wrong magnetic order, or give one to a crystal that really has none."], "caution": "The crystal's structure or ground state is in some doubt; see the notes after the results.", "structure": {"cell": {"a": 3.612, "c": 12.022}, "sites": [["Ni", "1a", 0, 0, 0], ["Ga", "2d", "1/3", "2/3", 0.2818], ["S", "2d", "1/3", "2/3", 0.0991], ["S", "2d", "1/3", "2/3", 0.6327]], "relaxed_in": "r²SCAN+rVV10", "starting_structure": "a calculated one from the Materials Project", "slab": {"atoms": 56, "thickness_A": 24.0, "surface_cell": {"a": 3.61, "b": 12.51, "gamma": 90.0}}}, "values": {"surface_energy_J_per_m2": 0.14, "cleavage_energy_meV_per_A2": 17.0, "ionisation_energy_eV": 4.84, "electron_affinity_eV": 3.72, "ionisation_energy_hse06_eV": 5.4, "electron_affinity_hse06_eV": 3.31, "gap_at_face_eV": 1.13, "tensile_surface_stress_averaged_over_directions_N_per_m": 0.0, "outer_atoms_move_out_from_slab_middle_A": {"S": 0.0}, "moment_within_spheres_of_topmost_atoms_μB": {"Ni": 1.41}, "their_moment_within_spheres_in_the_crystal_μB": {"Ni": 1.41}}, "ground_state": {"method": "r²SCAN+rVV10", "program": "dft", "energy_above_hull_meV_per_atom": 0, "magnetic_order": "antiferromagnetic"}, "notes_on_the_results": {"notes": ["The remaining notes are on the crystal's structure and ground state.", "Learned potentials relaxed some other structures of this formula and put them higher, and DFT didn't calculate them, so one may still be lower.", "In rougher runs, whose k-points may differ, another magnetic order has nearly the lowest one's energy, and a gap in r²SCAN+rVV10 that is about 0.4 eV wider.", "In its magnetic order, a distortion shifts atoms by up to 0.02 Å, which is averaged out in the structure that is given."]}, "run_times": {"this_property": ["The learned potential PET-OMat, first guess at the structure, which DFT may not use (28 atoms): 16 s on 4 vCPUs (AMD EPYC).", "The learned potential PET-OMat, screening and relaxations of candidate slabs, 2 runs: 1.9 min (at most 96 atoms, 6 faces) and 10 min (at most 200 atoms, 9 faces) on 16 vCPUs.", "r²SCAN+rVV10 relaxation in a fixed cell, 2 runs (10 k-points, spin-polarised, cell with vacuum, 2 steps): 16 s (28 atoms) and 32 s (56 atoms) on 16 vCPUs (AMD EPYC).", "r²SCAN+rVV10 single point, 3 runs (spin-polarised): from 16 s (28 atoms, 12 k-points, cell with vacuum) to 39 s (56 atoms, 12 k-points, cell with vacuum) on 16 vCPUs (AMD EPYC), summing to 77 s.", "r²SCAN+rVV10 single point (28 atoms, 4 k-points, spin-polarised, cell with vacuum): 21 s on 4 vCPUs (AMD EPYC).", "r²SCAN+rVV10 single point with band energies, 2 runs (spin-polarised): 13 s (28 atoms, 18 k-points, bands at 1 k-point) and 94 s (56 atoms, 12 k-points, bands at 21 k-points, cell with vacuum) on 16 vCPUs (AMD EPYC).", "HSE06 single point with band energies (28 atoms, 18 k-points, bands at 3 k-points, spin-polarised): 94 s on 16 vCPUs (AMD EPYC).", "HSE06 single point (28 atoms, 4 k-points, spin-polarised, cell with vacuum): 9.6 min on 16 vCPUs (AMD EPYC).", "Together these used 7.3 vCPU-hours."]}}